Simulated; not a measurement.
{"formula": "Zr3Pd4Bi2Sb2", "space_group": "I-42m", "property": "spin–orbit splittings at the band edges", "method": {"name": "r²SCAN with spin–orbit coupling", "program": "dft", "known_error": "In our tests on 11 semiconductors with no atom heavier than tellurium, r²SCAN's split-off energies were typically 5% under the measured ones (in Carrier and Wei, arXiv:cond-mat/0403409), while its gaps are usually too narrow, and its spin splittings have had only one test against measurement (Sakano et al., arXiv:1205.3005)."}, "notes": ["The bands, and so the gap, were made self-consistent with spin–orbit coupling, with no atom moved.", "Coordinates of k are in the reciprocal axes of the conventional cell.", "The remaining notes are on the crystal's structure and ground state.", "Without spin–orbit coupling, the gap in r²SCAN of a compound of Pb, Bi or Po can be far wider than the real one, as it is in PbTe and Bi₂Te₃."], "caution": "Some of these results are doubtful; see the notes after them.", "values": {"r²SCAN_gap_without_the_coupling_eV": 0.5, "r²SCAN_gap_with_the_coupling_eV": 0.48, "valence_top_at": "near k = (0.52, 0.48, 0.04)", "conduction_bottom_at": "zone-boundary point k = (0, 0, 1)", "valence_spin_splitting_meV": 32, "valence_spin_splitting_coefficient_α_eV_Å": 0.56, "conduction_spin_splitting_meV": 0, "conduction_spin_splitting_coefficient_α_eV_Å": 0.1}, "structure": {"cell": {"a": 6.389, "c": 12.739}, "sites": [["Zr", "2a", 0, 0, 0], ["Zr", "4d", 0, 0.5, 0.25], ["Pd", "8i", 0.2383, 0.2383, 0.1331], ["Bi", "4c", 0, 0.5, 0], ["Sb", "4e", 0, 0, 0.2604]], "relaxed_in": "r²SCAN", "starting_structure": "a calculated one from the Open Quantum Materials Database"}, "ground_state": {"method": "r²SCAN", "program": "dft", "energy_above_hull_meV_per_atom": 0, "magnetic_order": "none"}, "notes_on_the_results": {"notes": ["In so narrow a gap the coupling may have inverted the bands, which this calculation doesn't check.", "Without the coupling, neither edge is a threefold level that lies clear of the other bands, so no split-off energy is given.", "Spins at the valence edge: the band's two branches lie 32 meV apart. The edge lies 0.035 Å⁻¹ from the zone-boundary point k = (0.5, 0.5, 0), where time reversal makes them meet, and 8.9 meV higher than the band there. Near that point they part by 2αk, with a linear coefficient α of 0.56 eV Å along [1 −1 0], 0.07 along [1 1 0], and next to nothing at right angles to both. The spins keep mostly to one axis, along [1 1 0]. Their component along it makes up 99% of their squared length, with each direction of k weighted by its splitting squared. The points that are equivalent to it, or nearly, have other axes, and over them all the share is 50%. Rashba's pattern makes up 38% of the spins' squared length, with the same weights.", "Spins at the conduction edge: the band's two branches lie within 1 meV of each other. Near the zone-boundary point k = (0, 0, 1) they part by 2αk, with a linear coefficient α of 0.10 eV Å across [0 0 1] and next to nothing along it. The spins turn the opposite way to k as k goes round the point, in Dresselhaus's pattern. Their component along any one axis makes up at most 50% of their squared length, with each direction of k weighted by its splitting squared. Rashba's pattern makes up 0% of the spins' squared length, with the same weights."]}, "run_times": {"this_property": ["r²SCAN+SOC single point with band energies (11 atoms, 75 k-points, with a search for the band edges over many further k-points): 69 s on 16 vCPUs (AMD EPYC)."]}}